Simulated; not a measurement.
{"formula": "ZrCoSn", "space_group": "Pnma", "property": "Mössbauer parameters", "of": {"nucleus": "119Sn"}, "method": {"name": "r²SCAN", "program": "dft", "known_error": "In our tests its isomer shifts missed 27 measured ones by 0.12 mm/s on average, and its splittings were typically a quarter off, and too large for tin(II)."}, "notes": ["The parameters are for atoms at rest. Velocities are for the γ ray of 23.87 keV. The splitting has the sign of eQVzz, for the excited level's tabulated quadrupole moment Q of −132 mb (Stone, IAEA, INDC(NDS)-0833, 2021).", "The hyperfine field rests on the calculated magnetic order, leaves out its orbital and dipolar parts, and isn't given as a value. At Sb in Pd₂MnSb it was 15% too large (Phys. Rev. C 13, OSTI 7362589).", "The isomer shift is against CaSnO₃ or SnO₂, from the density at the nucleus by a straight line that is fitted to the measured shifts of 27 sites. How well it ranks similar crystals hasn't been tested.", "Spin–orbit coupling is left out, which can move the gradients at and beside Sn. In our tests it moved some heavy elements' by next to nothing, and Bi's in Bi₂Se₃ by over half.", "The gradients are those of the magnetic state, whose order, uneven filling of the orbitals or slight distortion can give a site a gradient or an asymmetry that the structure's symmetry forbids.", "The remaining notes are on the crystal's structure and ground state.", "r²SCAN puts the magnetic metals Cr, Fe and Co too low in energy beside many of their compounds, so one that has been made can seem unstable, most of all where that element is among its competing phases."], "caution": "The crystal's structure or ground state is in some doubt; see the notes after the results.", "values": {"sites": {"Sn": {"isomer_shift_mm_per_s": 1.53, "quadrupole_splitting_mm_per_s": -0.96, "Vzz_1e21_V_per_m2": 11.2, "asymmetry": 0.46, "Vzz_axis": "at 89° to its shortest bond (to Co)", "contact_hyperfine_field_T": null}}}, "structure": {"cell": {"a": 6.677, "b": 4.176, "c": 7.675}, "sites": [["Zr", "4c", 0.0107, 0.25, 0.1803], ["Co", "4c", 0.2538, 0.25, 0.9023], ["Sn", "4c", 0.1648, 0.25, 0.5779]], "relaxed_in": "r²SCAN", "starting_structure": "a calculated one from the Alexandria database"}, "ground_state": {"method": "r²SCAN", "program": "dft", "energy_above_hull_meV_per_atom": 85, "magnetic_order": "antiferromagnetic"}, "notes_on_the_results": {"notes": ["At Sn the calculation gives a contact hyperfine field of size 1.7 T.", "By Löwdin's projections, Sn's valence shell holds 1.35 s and 3.17 p electrons, of which the p orbital along the axis of Vzz holds 1.00 electrons, and the two across it 1.08 each on average. These counts move charge from anions to cations, so they compare only between sites with like neighbours, and to about 0.03 electron. In our tests an imbalance of under 0.2 electron followed the gradient poorly. In a few test crystals an s electron was worth about +3.6 mm/s of shift, and a p electron −0.4.", "The remaining notes are on the crystal's structure and ground state.", "Another structure of this formula, a measured one (COD 1525309) in space group P-62m, lies 64 meV per atom below the crystal.", "Only some starts reach its moments, and DFT often gives such a metal moments that the real one lacks, so this one's may not be real.", "In its magnetic order, a distortion strains the crystal by up to 0.3% and shifts atoms by up to 0.03 Å, which is averaged out in the structure that is given."]}, "run_times": {"this_property": ["r²SCAN single point with electric field gradients, 2 runs (24 atoms, spin-polarised): 1.7 min (240 k-points) and 5.2 min (504 k-points) on 16 vCPUs (Intel Xeon).", "r²SCAN single point (24 atoms, 252 k-points, spin-polarised): 3.4 min on 16 vCPUs (Intel Xeon).", "Together these used 2.8 vCPU-hours."]}}